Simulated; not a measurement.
{"formula": "Cr2C", "space_group": "Pnnm", "property": "relaxed structure and formation energy", "method": {"name": "r²SCAN", "program": "dft", "known_error": "On magnetic metals in our tests, it missed measured formation enthalpies by 0.08 eV per atom and volumes by 2% on average. Its competing phases and elements may have used any of our builds. Put on one zero, their energies agreed within 0.13 meV per atom in nine of ten, but about one magnetic run in fifty ended in another state."}, "notes": ["A learned potential took the relaxation's first steps, and DFT finished it. No distortion of lower symmetry was looked for, except any that an order of spins or orbitals brings, so the crystal may be unstable against one.", "The hull is built from a list of measured and predicted phases of these elements, in the same method. Most of those were relaxed by a learned potential and then loosely by DFT, which in a few left the potential's cell as it was.", "In our tests the cohesive energies of 22 transition metals missed by 0.4 eV per atom on average, and a compound carries its elements' errors in proportion.", "r²SCAN puts the magnetic metals Cr, Fe and Co too low in energy beside many of their compounds, so one that has been made can seem unstable, most of all where that element is among its competing phases. In our tests, the formation energies of CoSb, Co₂P, Zr₂Co, HfCo₂, FeGe, FeSi and Cr₃Si lay about 0.1 to 0.2 eV per atom above measured ones, but those of Pt's alloys with Cr or Fe (CrPt₃, FePt, FePt₃ and Fe₃Pt) lay about as far below.", "r²SCAN can give a metal moments that are too large, or that the real one lacks, and can choose the wrong order."], "caution": "Some of these results are doubtful; see the notes after them.", "values": {"formation_energy_eV_per_atom": 0.01, "energy_above_hull_meV_per_atom": 13, "cohesive_energy_eV_per_atom": 4.85, "band_gap_eV": 0.0, "states_at_fermi_level_per_eV_per_atom": 0.3, "unenhanced_sommerfeld_coefficient_mJ_per_K2_per_mol_of_atoms": 0.7, "density_g_per_cm3": 6.06, "volume_Å3_per_atom": 10.59, "magnetic_order": "antiferromagnetic", "kind_of_order_is_decided_in_this_method": true, "net_moment_μB_per_formula_unit": 0.0, "dimensions_of_bonding": 3, "is_polar": false, "nearest_neighbours_Å": {"Cr–C": 1.99}, "neighbours": {"Cr": "3 C (2 at 1.99 and 1 at 2.02 Å) and 12 Cr at 2.62 to 2.94 Å", "C": "6 Cr (4 at 1.99 and 2 at 2.02 Å) [CCr₆ octahedron, angles 85 to 95°]"}, "lowest_mixture_of_other_formulas": [{"formula": "Cr3C2", "space_group": "Pnma", "share_of_atoms": 0.833, "formation_energy_eV_per_atom": -0.004, "structure_is_from": "the Materials Project"}, {"formula": "Cr", "share_of_atoms": 0.167}], "energy_above_that_mixture_meV_per_atom": 13}, "structure": {"cell": {"a": 4.53, "b": 4.77, "c": 2.941}, "sites": [["Cr", "4g", 0.2453, 0.3545, 0], ["C", "2a", 0, 0, 0]], "relaxed_in": "r²SCAN", "before_relaxation": {"source": "a calculated one from the Alexandria database", "space_group": "Pnnm", "cell": {"a": 4.329, "b": 4.824, "c": 2.828}, "sites": [["Cr", "4g", 0.239, 0.3508, 0], ["C", "2a", 0, 0, 0]]}}, "notes_on_the_results": {"notes": ["The states at the Fermi level are averaged over about 0.1 eV. Its bands overlap so little that this average may be what gives it most of them, so they and the Sommerfeld coefficient are only rough.", "Through its 3 C, Cr shares an edge with 1 Cr, and corners with 13 Cr (Cr–C–Cr 88 to 180°).", "The formation energy is relative to antiferromagnetic bcc Cr and graphite.", "Another structure of this formula, one built by analogy with a form of V₂C, in space group Pbcn, lies 8 meV per atom below the crystal. That structure has a formation energy of 0.002 eV per atom and 10.6 Å³ per atom, and is listed with 12 atoms in its primitive cell. On its own mesh of k-points, that structure's gap is zero in r²SCAN.", "It has no gap, as the valence and conduction bands overlap, by at least 0.19 eV."]}, "run_times": {"relaxation_and_ground_state": ["The learned potential PET-OMat, first guess at the structure, which DFT may not use (6 atoms): 9 s on 4 vCPUs (Intel Xeon).", "r²SCAN single point, 25 runs: from 5 s (6 atoms, 144 k-points, spin-polarised) to 66 s (6 atoms, 1,344 k-points, spin-polarised) on 4 vCPUs, summing to 8.2 min.", "r²SCAN single point, 11 runs (spin-polarised): from 5 s (12 atoms, 360 k-points, light settings) to 12 s (6 atoms, 1,456 k-points) on 16 vCPUs (AMD EPYC), summing to 83 s.", "r²SCAN relaxation (6 atoms, 648 k-points, 6 steps): 10 s on 4 vCPUs (AMD EPYC).", "r²SCAN relaxation, 10 runs (spin-polarised): from 11 s (6 atoms, 540 k-points, 9 steps) to 23 s (12 atoms, 360 k-points, 11 steps) on 16 vCPUs (AMD EPYC), summing to 2.5 min.", "r²SCAN single point (6 atoms, 756 k-points, spin-polarised, light settings): 5.3 min on 4 vCPUs (AMD EPYC).", "r²SCAN single point with band energies, 3 runs (6 atoms, 1,344 k-points, spin-polarised): from 17 s (bands at 524 k-points) to 34 s (bands at 864 k-points) on 16 vCPUs, summing to 68 s.", "r²SCAN single point with band energies (6 atoms, 1,344 k-points, bands at 20 k-points, spin-polarised): 21 s on 4 vCPUs (AMD EPYC).", "Together these used 2.3 vCPU-hours."]}}